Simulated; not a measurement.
{"formula": "AgHf2TeO8", "space_group": "Cmmm", "property": "magnetic ground state among collinear orders", "method": {"name": "r²SCAN", "program": "dft", "known_error": "On insulators without a U in our tests, it told rightly whether a magnet has a net moment or is an antiferromagnet in 124 of 135, missed measured ordered moments by 0.4 μB on average, and gave an order to 9 of 22 that really have none. Its competing phases and elements may have used any of our builds. Put on one zero, their energies agreed within 0.13 meV per atom in nine of ten, but about one magnetic run in fifty ended in another state."}, "notes": ["The moments are spins alone, and a site's is that within a sphere whose radius is about 0.4 of its atom's shortest bond.", "A label such as O1 counts that element's sites, in the structure's order.", "The values with spin–orbit coupling rest on a further run, with no atom moved and the spins started along c. All the others leave it out."], "caution": "Some of these results are doubtful; see the notes after them.", "values": {"magnetic_order": "antiferromagnetic", "kind_of_order_is_decided_in_this_method": true, "net_moment_μB_per_formula_unit": 0.0, "site_moments_μB": {"Ag": [0.44, -0.44], "O1": [0.09, -0.09], "O3": [0.03, -0.03]}, "with_spin_orbit": {"sizes_of_spin_moments_μB": {"Ag": 0.44}}, "without_it_on_the_same_k_points": {"sizes_of_spin_moments_μB": {"Ag": 0.44}}, "list_of_orders": [{"order": "the ground state's order (spins opposed in half of the Ag–Ag pairs at 4.73 Å and all at 6.62 Å)", "energy_meV_per_magnetic_atom": -61}, {"order": "spins opposed in half of the Ag–Ag pairs at 4.73 Å and none at 6.62 Å", "energy_meV_per_magnetic_atom": -57}, {"order": "spins opposed in none of the Ag–Ag pairs at 4.73 Å and all at 6.62 Å", "energy_meV_per_magnetic_atom": -5.9}, {"order": "spins opposed in all of the Ag–Ag pairs at 4.73 Å and all at 6.62 Å", "energy_meV_per_magnetic_atom": -5.9}, {"order": "parallel spins", "energy_meV_per_magnetic_atom": 0}]}, "structure": {"cell": {"a": 6.658, "b": 6.714, "c": 6.624}, "sites": [["Ag", "2a", 0, 0, 0], ["Hf", "4l", 0, 0.5, 0.2456], ["Te", "2d", 0, 0, 0.5], ["O", "4g", 0.3137, 0, 0], ["O", "4h", 0.292, 0, 0.5], ["O", "8n", 0, 0.1966, 0.2912]], "relaxed_in": "r²SCAN", "starting_structure": "a calculated one from the Alexandria database"}, "ground_state": {"method": "r²SCAN", "program": "dft", "energy_above_hull_meV_per_atom": 36}, "notes_on_the_results": {"notes": ["By their coarse meshes of k-points, the list's energies can be several meV off.", "In a separate calculation of its elastic constants at 0 K, a strain lowered the structure's energy, so it came out mechanically unstable. These values are for it undistorted.", "Spins are opposed in half of the Ag–Ag pairs at 4.73 Å and in all at 6.62 Å. The spins form alternating (111) layers, 3.8 Å apart.", "This is the lowest state found from 12 collinear starts. The list's distances and energies, per Ag, are from rougher runs with fewer k-points, on the structure relaxed from parallel spins. With the two compared states relaxed and with the full k-points, this state lies 61 meV per Ag below parallel spins. The list leaves out further states, from +0.1 up. In the list, the state at 0 is a metal.", "Without a U, the gap in r²SCAN of a compound with moments on an open d shell can be several times too narrow."]}}